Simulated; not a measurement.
{"title": "Diffusion of Pd through ZrC, by Zr vacancies", "series": ["Guests in ZrC, on the Zr site", "Pd in conducting carbides, on a metal's site"], "method": "Plane-wave PAW DFT in our DFT code, in a neutral periodic cell of the ideal crystal, of fixed size, at 0 K, with no zero-point energy or spin–orbit coupling. The learned potentials PET-MAD-S 1.6 and PET-OMat-S 1.0 proposed starting structures, and give none of the values. r²SCAN relaxed them with quicker settings: a 2×2×2 k-mesh, a smearing of 0.2 eV, coarser grids, larger cores for a host's late metals, and plane waves that fade out around 390 eV. r²SCAN's energies are single points at those structures, on a 5×5×5 mesh (interpolated from a coarser one) with that cutoff at 390 eV and a search for lower electronic and magnetic states, and are extrapolated from a smearing of 0.1 eV to none. PBEsol, RPBE and optB86b-vdW gave single points on the coarse mesh, with spin only where r²SCAN has moments and with those structures stretched to each one's own lattice, and take r²SCAN's correction for the mesh.", "search": "As the barrier was high, each potential led a search of its own. In the one that is kept, the potential found 82 forms and tried 252 paths between them. Over both, r²SCAN made 98 relaxations, screened the saddles that could matter by single points, and made 67 climbing-image elastic bands, from bent starts. No saddle's vibrations were calculated. The search allows one vacancy, within 6.0 Å of the guest, and at most one host atom on a wrong site, so it leaves out clusters of vacancies. This is diffusion through the perfect lattice, while in a real film grain boundaries are often much faster.", "definitions": "The migration barrier is the highest saddle of the lowest path found on which the guest can travel without end, over the defect's lowest form. The pair has to travel as a whole, so the vacancy must also get round the guest, or leave it and come back. A binding energy is positive where the two attract. The activation energies are the highest saddle over the lone guest on its site, with and without the cost of making the vacancy, and hold at low temperature while few guests are paired. But where a vacancy costs less than the binding energy, most guests on these sites are paired in equilibrium, so the one with equilibrium vacancies counts from the pair, and equals the migration barrier. Clusters aren't allowed for. A guest that prefers another sort of site has to pay that difference too. A removed host atom goes to a reservoir at either of two limits. Each is where the host meets that pure element (hexagonal close-packed Zr; diamond) or, if that comes first, where the other element's vacancies cost nothing. Each method has its own limits, which are named as in r²SCAN. These are outer bounds, which ignore antisites, the host's other compounds and any that the guest would form. A relaxation volume is by how much the defect would swell a free crystal, and directions are on the conventional cell's three axes.", "known_errors": "Against measurements, the main method's activation energies with equilibrium vacancies, taken at a pure element's chemical potential or midway between the two and not at these records' narrower limits, were 51% off on average (2.25 eV, and at worst 101% too high, for Mo in MoSi₂) for 10 cases in TiC, ZrC, NbC, NiAl, MoSi₂, TiSi₂, CoSi₂ and TiN, and 9 were too high. That misses our mark for the values. The other functionals erred alike. The cell's size and the search's limits explain a part. The rest, which wasn't tested, is probably that real samples are off stoichiometry, and diffuse by clusters of defects or along boundaries. So diffusion in a real film may be many decades faster. The barrier wasn't checked apart from the other terms. In tests, a final mesh 1.6 times as dense moved 9 barriers by 0.01 eV on average (0.4% of their size, and 0.03 eV at most), and 21 vacancies' formation energies by 0.03 eV on average (1.4% of their size, and 0.13 eV at most). Cells of twice the size moved 14 barriers by 0.09 eV on average (3.0% of their size, and 0.39 eV at most), and 12 vacancies' formation energies by 0.07 eV on average (2.3% of their size, and 0.29 eV at most). VASP in our DFT code's place moved 7 barriers by 0.01 eV on average (0.3% of their size, and 0.02 eV at most), and 4 vacancies' formation energies by 0.01 eV on average (0.3% of their size, and 0.02 eV at most). The search can miss a lower path or form. Of 53 routes that a test searched again, twice as hard and with other potentials, 4 ended with a saddle or a resting form over 0.1 eV lower, and 2 with one that much higher, by up to 23% of the barrier. Binding energies are less sure in proportion. The denser mesh moved 7 of them by 0.03 eV on average (9% of their size, and 0.06 eV at most), and the larger cells moved 10 by 0.04 eV (10%, and 0.14 eV at most).", "host": {"name": "ZrC", "structure": "rock salt", "space_group": "Fm-3m (225)", "r²SCAN lattice constants, Å": [4.712, 4.712, 4.712], "r²SCAN bulk modulus, GPa": 230, "supercell": "128 sites, at least 13.33 Å from their images", "formation energy, eV per atom": {"r²SCAN": -1.06, "RPBE": -0.92, "optB86b-vdW": -0.99}, "r²SCAN mean Bader charges, e": {"Zr": 2.0, "C": -2.0}, "r²SCAN chemical potentials, in eV from the pure elements'": {"Zr-rich (where C vacancies cost nothing)": {"Zr": -0.98, "C": -1.14}, "C-rich": {"Zr": -2.13, "C": 0.0}}}, "values": {"migration barrier, eV": {"r²SCAN": 4.51, "RPBE": 4.47, "optB86b-vdW": 4.59}, "vacancy's formation energy, eV": {"against pure Zr": {"r²SCAN": 8.07, "RPBE": 7.06, "optB86b-vdW": 8.17}, "Zr-rich (where C vacancies cost nothing)": {"r²SCAN": 7.08, "RPBE": 6.09, "optB86b-vdW": 7.38}, "C-rich": {"r²SCAN": 5.94, "RPBE": 5.21, "optB86b-vdW": 6.19}}, "activation energy with equilibrium vacancies, eV": {"Zr-rich (where C vacancies cost nothing)": {"r²SCAN": 9.34, "RPBE": 8.29, "optB86b-vdW": 9.54}, "C-rich": {"r²SCAN": 8.19, "RPBE": 7.42, "optB86b-vdW": 8.35}}, "the lone vacancy": "It rebuilds itself, which gains 1.78 eV in r²SCAN with the quicker settings. Empty or shared sites: Zr, C, C. An atom of C lies off the sites, 1.35 Å from an atom of C. An atom of C lies off the sites, 1.35 Å from an atom of C.", "binding energy of the lowest pair, eV": {"r²SCAN": 2.26, "RPBE": 2.27}, "the path's highest hop that moves the guest": {"in which": "the guest moves 3.85 Å", "its top over the lowest pair, eV": {"r²SCAN": 4.27, "RPBE": 4.32, "optB86b-vdW": 4.36}}, "directions": "That barrier is for travel in all three dimensions."}, "rates": {"about": "Each is log₁₀ of a rate in s⁻¹, as ν exp(−E/kT) with that functional's energy. ν is 15 THz, the frequency in a sine-shaped well of the limiting hop's r²SCAN height, length and mass. That leaves out the entropy and the number of equivalent hops, which can add two or more decades, and an error of 0.1 eV is 0.75 decades at 400 °C.", "one pair's passages over the highest saddle": {"100 °C": {"r²SCAN": -47.8, "RPBE": -47.2, "optB86b-vdW": -48.8}, "400 °C": {"r²SCAN": -20.6, "RPBE": -20.3, "optB86b-vdW": -21.2}, "800 °C": {"r²SCAN": -8.0, "RPBE": -7.8, "optB86b-vdW": -8.4}}}, "the lowest form, in r²SCAN": {"form": "The guest is on a site of Zr, 0.29 Å from its centre. Empty or shared sites: C (2.6 Å from the guest), C (2.6 Å from the guest), Zr (3.6 Å from the guest). An atom of C (4.3 Å from the guest) lies off the sites, 1.46 Å from an atom of C. An atom of C (4.3 Å from the guest) lies off the sites, 1.46 Å from an atom of C.", "guest's nearest atoms' distances, Å": {"C": [2.25, 2.25, 2.34, 2.34]}, "guest's Bader charge, e": -0.13, "guest's Bader volume, Å³": 21.2, "guest's moment, μB": 0.0, "relaxation volume, Å³": -6.3, "atoms around the guest (x y z from it, Å)": "C 0.00 -0.21 -2.24; C 0.00 2.24 0.21; C -2.31 -0.24 0.24; C 2.31 -0.24 0.24; Zr 0.00 2.14 -2.14; Zr -2.31 2.13 0.21; Zr 2.31 -0.21 -2.13; Zr -2.32 -0.21 -2.14; Zr 2.32 2.14 0.21; Zr 0.00 2.25 2.55; Zr 0.00 -2.55 -2.25; Zr -2.39 -2.54 0.21; Zr 2.39 -0.21 2.54"}, "the highest saddle, in r²SCAN": {"on a hop in which": "an atom of C moves 2.56 Å", "guest's nearest atoms' distances, Å": {"C": [2.3, 2.32, 2.33, 2.35]}, "guest's Bader charge, e": -0.2, "guest's Bader volume, Å³": 20.6, "guest's moment, μB": 0.0, "relaxation volume, Å³": 1.6, "atoms around the guest (x y z from it, Å)": "C 0.03 -0.11 -2.30; C -2.31 -0.13 0.17; C 0.02 2.32 0.16; C 2.34 -0.15 0.16; Zr 0.03 2.24 -2.21; Zr -2.27 2.21 0.16; Zr -2.30 -0.11 -2.20; Zr 2.33 2.22 0.16; Zr 2.36 -0.09 -2.21; C 0.01 -0.85 3.18; Zr 0.04 -2.38 -2.31; Zr -2.27 -0.16 2.49; Zr 2.33 -0.16 2.50; Zr 0.02 2.35 2.51; Zr 2.51 -2.41 0.10"}, "path": {"about": "Energies here are r²SCAN's with the quicker settings, over form A, which is the lowest with the final ones. These hops can be repeated without end, and each round advances the guest by 1.67 Å along [1 0 -1] on average.", "forms": {"A": {"energy, eV": 0.0, "form": "The guest is on a site of Zr, 0.29 Å from its centre. Empty or shared sites: C (2.6 Å from the guest), C (2.6 Å from the guest), Zr (3.6 Å from the guest). An atom of C (4.3 Å from the guest) lies off the sites, 1.46 Å from an atom of C. An atom of C (4.3 Å from the guest) lies off the sites, 1.46 Å from an atom of C."}, "B": {"energy, eV": 0.21, "form": "The guest is on a site of Zr, 0.29 Å from its centre. Empty or shared sites: C (2.6 Å from the guest), C (2.6 Å from the guest), Zr (3.6 Å from the guest). An atom of C (4.4 Å from the guest) lies off the sites, 1.35 Å from an atom of C. An atom of C (4.4 Å from the guest) lies off the sites, 1.35 Å from an atom of C."}, "C": {"energy, eV": 0.82, "form": "The guest is on a site of Zr, 0.14 Å from its centre. Empty or shared sites: C (2.4 Å from the guest), Zr (3.5 Å from the guest). An atom of C (3.0 Å from the guest) lies off the sites, 1.34 Å from an atom of C."}, "D": {"energy, eV": 1.27, "form": "The guest is on a site of Zr, 0.14 Å from its centre. Empty or shared sites: C (2.5 Å from the guest), Zr (3.4 Å from the guest). An atom of C (4.2 Å from the guest) lies off the sites, 1.34 Å from an atom of C."}, "E": {"energy, eV": 1.15, "form": "The guest is on a site of Zr, 0.13 Å from its centre. Empty or shared sites: C (2.5 Å from the guest), Zr (3.4 Å from the guest). An atom of C (4.2 Å from the guest) lies off the sites, 1.34 Å from an atom of C."}, "F": {"energy, eV": 2.23, "form": "The guest is on a site of Zr, 0.29 Å from its centre. Empty or shared sites: C (2.6 Å from the guest), C (2.6 Å from the guest), Zr (3.6 Å from the guest). An atom of C (4.3 Å from the guest) lies off the sites, 1.34 Å from an atom of C. An atom of C (4.4 Å from the guest) lies off the sites, 1.52 Å from an atom of C."}, "G": {"energy, eV": 3.45, "form": "The guest is on a site of Zr, 0.14 Å from its centre. Empty or shared sites: C (2.5 Å from the guest), C (2.5 Å from the guest), Zr (4.8 Å from the guest). An atom of C (4.0 Å from the guest) lies off the sites, 1.51 Å from an atom of C. An atom of C (4.9 Å from the guest) lies off the sites, 1.34 Å from an atom of C."}, "H": {"energy, eV": 3.23, "form": "The guest is on a site of Zr, 0.13 Å from its centre. Empty or shared sites: C (2.4 Å from the guest), C (2.5 Å from the guest), Zr (4.8 Å from the guest). An atom of C (4.5 Å from the guest) lies off the sites, 1.29 Å from an atom of C. An atom of C (4.8 Å from the guest) lies off the sites, 1.34 Å from an atom of C."}, "I": {"energy, eV": 0.86, "form": "The guest is on a site of Zr, 0.06 Å from its centre. Empty or shared sites: C (2.4 Å from the guest), Zr (4.8 Å from the guest). An atom of C (4.9 Å from the guest) lies off the sites, 1.34 Å from an atom of C."}, "J": {"energy, eV": 2.56, "form": "The guest is on a site of Zr, 0.63 Å from its centre. Empty or shared sites: C (2.6 Å from the guest), Zr (3.7 Å from the guest). An atom of C (2.0 Å from the guest) lies off the sites, 1.35 Å from an atom of C."}, "K": {"energy, eV": 2.46, "form": "The guest is on a site of Zr, 0.62 Å from its centre. Empty or shared sites: C (2.5 Å from the guest), Zr (3.8 Å from the guest). An atom of C (2.0 Å from the guest) lies off the sites, 1.33 Å from an atom of C."}}, "hops": [{"from": "A", "to": "B", "in which": "an atom of C moves 0.4 Å and an atom of C moves 0.4 Å", "top, eV": 0.31}, {"from": "B", "to": "C", "in which": "an atom of C moves 2.34 Å and an atom of C moves 1.78 Å", "top, eV": 1.82}, {"from": "C", "to": "D", "in which": "an atom of C moves 1.3 Å", "top, eV": 1.69}, {"from": "D", "to": "E", "in which": "an atom of C moves 1.29 Å", "top, eV": 1.83}, {"from": "E", "to": "F", "in which": "an atom of C moves 2.12 Å", "top, eV": 3.53}, {"from": "F", "to": "G", "in which": "an atom of Zr moves 2.86 Å", "top, eV": 4.18}, {"from": "G", "to": "H", "in which": "an atom of C moves 1.21 Å", "top, eV": 3.72}, {"from": "H", "to": "I", "in which": "an atom of C moves 2.56 Å", "top, eV": 4.51}, {"from": "I", "to": "H", "in which": "an atom of C moves 2.56 Å", "top, eV": 4.51}, {"from": "H", "to": "G", "in which": "an atom of C moves 1.21 Å", "top, eV": 3.72}, {"from": "G", "to": "F", "in which": "an atom of Zr moves 2.86 Å", "top, eV": 4.18}, {"from": "F", "to": "E", "in which": "an atom of C moves 2.12 Å", "top, eV": 3.53}, {"from": "E", "to": "D", "in which": "an atom of C moves 1.29 Å", "top, eV": 1.83}, {"from": "D", "to": "C", "in which": "an atom of C moves 1.3 Å", "top, eV": 1.69}, {"from": "C", "to": "J", "in which": "the guest moves 3.85 Å", "top, eV": 4.29}, {"from": "J", "to": "K", "in which": "an atom of C moves 0.47 Å, an atom of C moves 0.47 Å and an atom of C moves 0.46 Å", "top, eV": 2.56}, {"from": "K", "to": "C", "in which": "an atom of C moves 1.8 Å", "top, eV": 3.24}, {"from": "C", "to": "B", "in which": "an atom of C moves 2.34 Å and an atom of C moves 1.78 Å", "top, eV": 1.82}, {"from": "B", "to": "A", "in which": "an atom of C moves 0.4 Å and an atom of C moves 0.4 Å", "top, eV": 0.31}]}, "run_times": ["r²SCAN relaxation of the perfect supercell, in our DFT code (128 atoms): 56 s on 16 vCPUs (AMD EPYC).", "r²SCAN single points at the full cutoff, on the fine mesh with a search for lower electronic states, and on the coarse mesh, in our DFT code (128 atoms): 667 s on 16 vCPUs (AMD EPYC).", "single points in PBEsol, RPBE, optB86b-vdW, in our DFT code (128 atoms): 83 s on 8 vCPUs (AMD EPYC).", "relaxations of a reference crystal or molecule in each functional, in our DFT code, 8 runs (1 to 8 atoms): 4 to 13 s each on 8 vCPUs (AMD EPYC, Intel Xeon).", "a search for forms and paths with the learned potential PET-OMat-S 1.0, which only proposes structures (127 atoms): 3,612 s on 8 vCPUs (Intel Xeon).", "a stretch of the search for the lowest path, which is many r²SCAN relaxations and elastic bands, in our DFT code, 2 runs (127 atoms): 689 to 1,153 s each on one H100.", "a search for forms and paths with the learned potential PET-MAD-S 1.6, which only proposes structures (127 atoms): 3,777 s on 8 vCPUs (Intel Xeon).", "r²SCAN single points at the full cutoff, on the fine mesh with a search for lower electronic states, and on the coarse mesh, in our DFT code, 5 runs (127 to 128 atoms): 29 to 37 s each on one H100.", "single points in PBEsol, RPBE, optB86b-vdW, in our DFT code, 3 runs (127 to 128 atoms): 12 to 27 s each on one H100.", "a search for single sites' forms with the learned potential PET-OMat-S 1.0, which only proposes structures, 2 runs (127 to 128 atoms): 91 to 346 s each on 4 vCPUs (AMD EPYC).", "r²SCAN relaxations of one site, in our DFT code, 2 runs (127 to 128 atoms): 88 to 669 s each on 8 vCPUs (AMD EPYC, AMD EPYC 9755)."]}